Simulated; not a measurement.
{"formula": "Zn2PaNpO8", "space_group": "C2/m", "property": "Bader charges", "method": {"name": "r²SCAN, with Bader's analysis of the density", "program": "our DFT code", "known_error": "In our tests on over 100 crystals, our DFT code's and VASP's mean charges of an element differed by 0.01 e in the median, and by about 0.3 e at most, in perchlorates, where our DFT code's match a calculation with all the electrons."}, "notes": ["Sites are numbered by element in the order of the structure's list, and are given only where an element's atoms differ by 0.05 e or more.", "A Bader charge is not an oxidation state: in a salt it's usually smaller, and in an alloy it also counts how the atoms share the space.", "Our own script averages the atoms' charges, and gives any maximum of the density on a bond between two like atoms of a non-metal or metalloid to those atoms.", "The values leave out spin–orbit coupling.", "The remaining notes are on the crystal's structure and ground state.", "Few compounds of Pa have been made, so a missing competing phase is likelier than usual.", "Where empty 5f levels set the gap, that in r²SCAN can be far narrower than a hybrid functional's, and we haven't tested it against measurement.", "With spin–orbit coupling a gap in r²SCAN is usually too narrow, so it needn't be nearer the real one than the gap without."], "values": {"mean_charges_e": {"Zn": 1.41, "Pa": 2.98, "Np": 2.96, "O": -1.1}, "charges_of_unlike_sites_e": {"O1": -0.91, "O2": -1.22, "O3": -1.13}, "mean_basin_volumes_Å3": {"Zn": 9.6, "Pa": 15.9, "Np": 13.5, "O": 13.3}}, "structure": {"cell": {"a": 6.779, "b": 6.386, "c": 7.15, "beta": 92.11}, "sites": [["Zn", "4i", 0.4833, 0, 0.7799], ["Pa", "2a", 0, 0, 0], ["Np", "2c", 0, 0, 0.5], ["O", "4i", 0.2712, 0, 0.5155], ["O", "4i", 0.3016, 0, 0.0025], ["O", "8j", 0.0024, 0.2007, 0.263]], "relaxed_in": "r²SCAN", "starting_structure": "a calculated one from the Alexandria database"}, "ground_state": {"method": "r²SCAN", "program": "our DFT code", "energy_above_hull_meV_per_atom": 62, "magnetic_order": "none"}, "run_times": {"this_property": ["Our DFT code, r²SCAN single point with Bader charges (12 atoms, 256 k-points): 67 s on 4 vCPUs (Intel Xeon)."]}}